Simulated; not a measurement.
{"formula": "Ca3BN3", "space_group": "P4/mmm", "property": "point defect", "of": {"defect": "N on B's site"}, "method": {"name": "DD-RSH-CAM supercell at one k-point, with the atoms held where r²SCAN left them after a search in PBEsol, and corrected for its size", "program": "VASP 6.6.1, with our DFT code for the band gap and the permittivities, and pydefect 0.10.1 for the correction", "known_error": "This sort of defect wasn't checked systematically, but donors' levels deeper than 0.1 eV were 0.4 eV from measured ones on average, and anion vacancies' 0.2 eV."}, "notes": ["Charges from +2 to −2 were calculated, in a supercell of 56 atoms whose images lie 10.0 Å apart. There, at one mean-value k-point, away from Γ, VASP relaxed 13 defect structures with PBEsol, and then, with r²SCAN, the best at each charge that the defect held. A relaxation stops, often at its first step in the second functional, once it is predicted to gain under 4 meV more in the first or 8 meV in the second, and that gain is counted. One that runs out of steps may have up to 50 meV left. The size correction (after Kumagai and Oba) uses a static permittivity of 14.7 to 16.2 by axis.", "Only the nearest neighbours are listed, so longer bonds may be left out."], "caution": "Some of these results are doubtful; see the notes after them.", "structure": {"cell": {"a": 3.548, "c": 8.108}, "sites": [["Ca", "1a", 0, 0, 0], ["Ca", "2h", 0.5, 0.5, 0.2771], ["B", "1b", 0, 0, 0.5], ["N", "1c", 0.5, 0.5, 0], ["N", "2g", 0, 0, 0.334]], "relaxed_in": "r²SCAN", "starting_structure": "a measured one from the Crystallography Open Database"}, "values": {"host_band_gap_eV": 1.76, "stable_charges": [0, -1], "further_charges_may_be_stable": true, "transition_levels": [{"charges": "0/-1", "above_valence_band_eV": 1.64, "below_conduction_band_eV": 0.12}]}, "ground_state": {"method": "r²SCAN", "program": "our DFT code", "energy_above_hull_meV_per_atom": 0, "magnetic_order": "none"}, "notes_on_the_results": {"notes": ["VASP then ran DD-RSH-CAM on three of the defect's structures and on the perfect cell, with the atoms held. Those are the states that were stable in r²SCAN or might become so, and the hybrid hasn't tested any other charge. The valence-band top is the perfect cell's highest level, moved by r²SCAN's step from its k-point to the true top, and the gap of 1.8 eV is DD-RSH-CAM's by our DFT code. DD-RSH-CAM's share of exact exchange falls from 100% at short range to 20% at long range, which is the inverse of the crystal's electronic permittivity, and is half way between at 0.4 Å.", "As the Fermi level rises through the gap, the defect's charge goes from 0 to −1. (0/−1) lies 1.64 eV above the valence-band top and 0.12 eV below the conduction-band bottom. No positive state was found to be stable in the gap.", "Counting from the valence-band top, the study from r²SCAN's energies, in HSE06's gap of 1.3 eV, has (0/−1) at 1.08 eV. That puts (0/−1) 0.25 eV below HSE06's conduction-band bottom.", "At a charge of 0, it has 2 N at 1.32 Å, where B had 2 N at 1.35 Å, and lies 0.6 Å off the site. At a charge of −1, with one unpaired electron and 53% of the atoms' spin on one N, it has 2 N at 1.41 Å, where B had 2 N at 1.35 Å, and lies 0.6 Å off the site.", "At a charge of 0, DD-RSH-CAM leaves a force of 0.9 eV/Å, net of any in the perfect cell, on an atom, so that state might gain up to some tenths of an eV by relaxing.", "The study in r²SCAN has this doubt. By a count of its electrons it could be a donor, but no run at a positive charge gave a state that is counted. r²SCAN's valence band lies above HSE06's, and may cover a donor level. So any level near that band may be wrong, and a positive charge may be stable.", "The remaining notes are on the crystal's structure and ground state.", "At its size, the gap in r²SCAN is typically 20 to 40% too narrow, by our tests, and can be under half the real one."]}, "run_times": {"this_property": ["Our DFT code, r²SCAN DFPT permittivity and Born charges with their ground state (7 atoms, 216 k-points, further k-points of its own for the field's response): 22 s on 4 vCPUs (AMD EPYC).", "Our DFT code, RPA@r²SCAN dielectric matrix at one q-point with its ground state (7 atoms, 9 k-points, 916 empty bands, 150 eV screening cutoff): 6 s on 16 vCPUs (AMD EPYC).", "Our DFT code, DD-RSH-CAM single point (7 atoms, 144 k-points): 13 s on 16 vCPUs (AMD EPYC 9R45).", "Our DFT code, r²SCAN single point (7 atoms, 100 k-points): 6 s on 4 vCPUs (AMD EPYC).", "Our DFT code, HSE06 single point (7 atoms, 144 k-points): 15 s on 16 vCPUs (AMD EPYC).", "Our DFT code, r²SCAN single point with band energies (7 atoms, 216 k-points, bands at 4 k-points): 6 s on 4 vCPUs (AMD EPYC).", "Our DFT code, r²SCAN DFPT Γ-point phonons, permittivity and Born charges with their ground state (7 atoms, 216 k-points, further k-points of its own for the field's response): 26 s on 16 vCPUs (AMD EPYC).", "pydefect, finite-size charge corrections, 14 runs: 2 to 3 s each on 4 vCPUs (AMD EPYC), summing to 38 s.", "Its runs, timed or not, include those on the perfect crystal, and the semilocal search for the defect's structures."]}}